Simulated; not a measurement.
{"material": "Ag(111) on TaN(11−20) (ε-TaN structure)", "family": "metal films on conducting carbides and nitrides", "design": {"metal": "Ag(111)", "substrate": "epsilon-TaN(11-20)"}, "interface": "Ag(111) on TaN(11−20) (ε-TaN structure)", "metal_structure": "fcc", "model": "A clean film on a clean face, at 0 K. It is strained to a common cell with at least six of its atoms to a layer, and never to a smaller one or a multiple of that, even where the two lattices match, so it usually meets the face at many different sites. The work of adhesion is the work to part them, or twice the metal's surface energy if that is less. The contact angle follows from it by the Young–Dupré equation.", "method": "r²SCAN+rVV10 with PAW at 450 eV, in the DFT code. The learned potential PET-MAD searched for the face's reconstruction and the film's placing, and DFT relaxed the lowest that it found, with the ceramic's lower half held and the film's outer layers rigid. There is no dipole correction. Each material's crystal and surface energy, and an insulator's band edges, were calculated once beforehand, and aren't among this design's timed runs.", "check_against_measurements": {"summary": "The work of adhesion was compared with published wetting, mostly read at second hand (Samsonov 1980, Xiao 1996, Nicholas 1998, Frage 2002, and others). Nearly all is of liquid drops, whose works were divided by 0.78, the median ratio of the liquids' measured tensions to the calculated surface energies. Only six pairs on these crystals were scored, too few for a verdict. Changes between Ag, Cu, Co and Ni on TiN were 0.89 J/m² off, against 1.68 for predicting none. The one change of substrate was 2.7 J/m² off, against a single doubtful angle for Co on ZrN, so the least change is supported only for a change of metal. On TiN and TiC, Ag, Cu, Co and Sn came out 0.5 to 1.2 J/m² too high. Pairs that reacted in the laboratory or were disputed were left out, though some are allowed here, such as Co on TiC. The angle was not scored, and the height is unchecked. Those six are all on the rock salt structure. Two that were found later, Cu on Mo₂C and Ag on Ti₂SnC, were missed by 0.1 and 0.2 J/m². The second was calculated to wet fully, so its value is just twice silver's surface energy. The other structures are unchecked, as are films of Sb, Bi and compounds.", "properties": {"work of adhesion": {"bar": "missed, with an error in a change of 1.30 J/m² where at most 0.45 was allowed, on 4 independent changes where 8 were needed", "least_change_taken_as_resolved": "1.5 J/m²"}}}, "work_of_adhesion_J_per_m2": 1.26, "work_to_part_J_per_m2": 1.26, "work_to_part_before_sides_relax_J_per_m2": 1.3, "work_to_part_by_PET_MAD_J_per_m2": 0.77, "given_back_as_sides_relax_J_per_m2": {"film": 0.02, "ceramic": 0.03}, "contact_angle_degrees": 89, "metal_surface_energy_J_per_m2": 1.24, "ceramic_surface_energy_mean_of_both_faces_J_per_m2": 2.79, "first_layer_above_highest_ceramic_atom_angstrom": 2.23, "first_layer_to_nearest_ceramic_atom": {"Ag–Ta": {"least_angstrom": 3.05, "mean_angstrom": 3.19, "film_atoms": 18, "film_atoms_near_the_least": 18, "near_means_within_angstrom": 0.35}, "Ag–N": {"least_angstrom": 2.27, "mean_angstrom": 2.58, "film_atoms": 18, "film_atoms_near_the_least": 10, "near_means_within_angstrom": 0.35}}, "in_the_top_angstrom_of_a_cell_of_the_bare_face": "3 N and 3 Ta", "area_angstrom2": 130.5, "film_principal_strains": [0.0396, -0.0302], "angle_as_laid_between_film_shortest_in_plane_bond_and_face_shortest_repeat_degrees": 31.8, "k_mesh": [3, 2, 1], "crystals": ["TaN is indexed in P-62m, with a = 5.189 Å, c = 2.904 Å, as DFT relaxed it. It started from the Crystallography Open Database's entry 2106407, which PET-MAD relaxed first."], "structure_relaxed_by_PET_MAD": {"cell_angstrom": [[-8.988, 0.0, 0.0], [0.0, -14.521, 0.0], [0.0, 0.0, 29.513]], "elements": ["Ta", "Ta", "Ta", "Ta", "Ta", "Ta", "Ta", "Ta", "Ta", "Ta", "Ta", "Ta", "Ta", "Ta", "Ta", "N", "N", "N", "N", "N", "N", "N", "N", "N", "N", "N", "N", "N", "N", "N", "Ta", "Ta", "Ta", "Ta", "Ta", "Ta", "Ta", "Ta", "Ta", "Ta", "Ta", "Ta", "Ta", "Ta", "Ta", "N", "N", "N", "N", "N", "N", "N", "N", "N", "N", "N", "N", "N", "N", "N", "Ta", "Ta", "Ta", "Ta", "Ta", "Ta", "Ta", "Ta", "Ta", "Ta", "Ta", "Ta", "Ta", "Ta", "Ta", "N", "N", "N", "N", "N", "N", "N", "N", "N", "N", "N", "N", "N", "N", "N", "Ta", "Ta", "Ta", "Ta", "Ta", "Ta", "Ta", "Ta", "Ta", "Ta", "Ta", "Ta", "Ta", "Ta", "Ta", "N", "N", "N", "N", "N", "N", "N", "N", "N", "N", "N", "N", "N", "N", "N", "Ag", "Ag", "Ag", "Ag", "Ag", "Ag", "Ag", "Ag", "Ag", "Ag", "Ag", "Ag", "Ag", "Ag", "Ag", "Ag", "Ag", "Ag", "Ag", "Ag", "Ag", "Ag", "Ag", "Ag", "Ag", "Ag", "Ag", "Ag", "Ag", "Ag", "Ag", "Ag", "Ag", "Ag", "Ag", "Ag", "Ag", "Ag", "Ag", "Ag", "Ag", "Ag", "Ag", "Ag", "Ag", "Ag", "Ag", "Ag", "Ag", "Ag", "Ag", "Ag", "Ag", "Ag", "Ag", "Ag", "Ag", "Ag", "Ag", "Ag", "Ag", "Ag", "Ag", "Ag", "Ag", "Ag", "Ag", "Ag", "Ag", "Ag", "Ag", "Ag"], "positions_angstrom": [[-2.825, -10.165, 6.363], [-2.825, -7.261, 6.363], [-2.825, -4.356, 6.363], [-2.825, -1.452, 6.363], [-2.825, -13.069, 6.363], [-0.002, -11.617, 6.491], [-0.002, -8.712, 6.491], [-0.002, -5.808, 6.491], [-0.002, -2.904, 6.491], [-0.002, -14.521, 6.491], [-6.167, -10.166, 6.363], [-6.167, -7.261, 6.363], [-6.167, -4.357, 6.363], [-6.167, -1.453, 6.363], [-6.167, -13.07, 6.363], [-4.496, -11.617, 6.464], [-4.496, -8.713, 6.464], [-4.496, -5.809, 6.464], [-4.496, -2.904, 6.464], [-4.496, -0.0, 6.464], [-7.264, -11.617, 5.5], [-7.264, -8.713, 5.5], [-7.264, -5.809, 5.5], [-7.264, -2.905, 5.5], [-7.264, -0.0, 5.5], [-1.728, -11.617, 5.5], [-1.728, -8.713, 5.5], [-1.728, -5.808, 5.5], [-1.728, -2.904, 5.5], [-1.728, -14.521, 5.5], [-7.449, -10.165, 8.846], [-7.449, -7.261, 8.846], [-7.449, -4.357, 8.846], [-7.449, -1.452, 8.846], [-7.449, -13.07, 8.846], [-4.494, -11.617, 8.682], [-4.494, -8.713, 8.682], [-4.494, -5.809, 8.682], [-4.494, -2.904, 8.682], [-4.494, -0.0, 8.682], [-1.54, -10.165, 8.845], [-1.54, -7.261, 8.845], [-1.54, -4.357, 8.845], [-1.54, -1.453, 8.845], [-1.54, -13.07, 8.845], [-0.0, -11.617, 9.249], [-0.0, -8.713, 9.249], [-0.0, -5.809, 9.249], [-0.0, -2.905, 9.249], [-0.0, -0.0, 9.249], [-2.729, -11.617, 9.819], [-2.729, -8.713, 9.819], [-2.729, -5.808, 9.819], [-2.729, -2.904, 9.819], [-2.729, 0.0, 9.819], [-6.259, -11.617, 9.819], [-6.259, -8.713, 9.819], [-6.259, -5.808, 9.819], [-6.259, -2.904, 9.819], [-6.259, 0.0, 9.819], [-2.992, -10.164, 11.399], [-2.991, -7.261, 11.399], [-2.992, -4.356, 11.4], [-2.992, -1.45, 11.397], [-2.992, -13.069, 11.397], [-0.006, -11.617, 11.335], [-0.005, -8.713, 11.34], [-0.006, -5.808, 11.336], [-0.006, -2.905, 11.336], [-0.005, 0.0, 11.339], [-6.003, -10.164, 11.399], [-6.004, -7.26, 11.398], [-6.005, -4.355, 11.399], [-6.003, -1.45, 11.397], [-6.003, -13.068, 11.397], [-4.496, -11.618, 12.241], [-4.496, -8.714, 12.239], [-4.496, -5.809, 12.243], [-4.496, -2.904, 12.242], [-4.496, 0.0, 12.235], [-7.267, -11.616, 12.366], [-7.262, -8.713, 12.366], [-7.268, -5.806, 12.369], [-7.268, -2.904, 12.367], [-7.261, 0.001, 12.363], [-1.731, -11.617, 12.368], [-1.733, -8.715, 12.369], [-1.729, -5.807, 12.372], [-1.729, -2.906, 12.37], [-1.733, -0.0, 12.365], [-7.461, -10.166, 13.958], [-7.463, -7.256, 13.95], [-7.464, -4.353, 13.96], [-7.463, -1.452, 13.95], [-7.461, -13.064, 13.953], [-4.497, -10.166, 13.999], [-4.497, -7.255, 13.989], [-4.499, -4.353, 14.003], [-4.497, -1.453, 13.988], [-4.497, -13.064, 13.994], [-1.534, -10.166, 13.959], [-1.532, -7.256, 13.951], [-1.534, -4.353, 13.963], [-1.532, -1.452, 13.951], [-1.533, -13.065, 13.954], [-0.011, -11.619, 14.56], [0.001, -8.722, 14.552], [-0.005, -5.805, 14.58], [-0.006, -2.9, 14.575], [0.001, 0.01, 14.543], [-3.026, -11.619, 14.659], [-3.012, -8.716, 14.667], [-3.021, -5.806, 14.673], [-3.021, -2.899, 14.668], [-3.012, 0.006, 14.661], [-5.982, -11.619, 14.657], [-5.975, -8.717, 14.665], [-5.978, -5.806, 14.67], [-5.978, -2.9, 14.665], [-5.975, 0.005, 14.658], [-11.832, -14.146, 16.94], [-10.302, -26.197, 16.901], [-11.845, -18.956, 16.957], [-10.313, -16.571, 17.01], [-8.844, -14.158, 16.857], [-7.343, -26.198, 16.913], [-11.831, -23.739, 16.943], [-10.317, -21.341, 17.034], [-8.856, -18.961, 16.898], [-7.336, -16.569, 17.012], [-14.832, -14.146, 16.94], [-13.318, -26.197, 16.94], [-8.843, -23.728, 16.863], [-7.334, -21.344, 17.036], [-14.849, -18.958, 16.961], [-13.317, -16.566, 17.04], [-14.832, -23.738, 16.943], [-13.315, -21.345, 17.064], [-13.321, -14.816, 19.29], [-11.81, -26.937, 19.252], [-13.324, -19.658, 19.32], [-11.812, -17.252, 19.331], [-10.315, -14.819, 19.27], [-8.822, -26.947, 19.237], [-13.323, -24.523, 19.26], [-11.813, -22.11, 19.336], [-10.321, -19.66, 19.306], [-8.822, -17.259, 19.322], [-7.34, -14.819, 19.27], [-14.817, -26.937, 19.253], [-10.316, -24.525, 19.236], [-8.824, -22.115, 19.319], [-7.34, -19.661, 19.308], [-14.82, -17.252, 19.331], [-7.342, -24.524, 19.24], [-14.82, -22.109, 19.334], [-14.812, -15.551, 21.66], [-13.314, -13.131, 21.66], [-14.812, -20.392, 21.66], [-13.314, -17.971, 21.66], [-11.816, -15.551, 21.66], [-10.318, -13.131, 21.66], [-14.812, -25.232, 21.66], [-13.314, -22.812, 21.66], [-11.816, -20.392, 21.66], [-10.318, -17.971, 21.66], [-8.82, -15.551, 21.66], [-7.322, -13.131, 21.66], [-11.816, -25.232, 21.66], [-10.318, -22.812, 21.66], [-8.82, -20.392, 21.66], [-7.322, -17.971, 21.66], [-8.82, -25.232, 21.66], [-7.322, -22.812, 21.66], [-11.816, -13.938, 24.013], [-10.318, -26.039, 24.013], [-11.816, -18.778, 24.013], [-10.318, -16.358, 24.013], [-8.82, -13.938, 24.013], [-7.323, -26.039, 24.013], [-11.816, -23.619, 24.013], [-10.318, -21.198, 24.013], [-8.82, -18.778, 24.013], [-7.323, -16.358, 24.013], [-14.812, -13.938, 24.013], [-13.314, -26.039, 24.013], [-8.82, -23.619, 24.013], [-7.323, -21.198, 24.013], [-14.812, -18.778, 24.013], [-13.314, -16.358, 24.013], [-14.812, -23.619, 24.013], [-13.314, -21.198, 24.013]]}, "structure_relaxed_by_DFT": {"cell_angstrom": [[-8.988, 0.0, 0.0], [0.0, -14.521, 0.0], [0.0, 0.0, 29.513]], "elements": ["Ta", "Ta", "Ta", "Ta", "Ta", "Ta", "Ta", "Ta", "Ta", "Ta", "Ta", "Ta", "Ta", "Ta", "Ta", "N", "N", "N", "N", "N", "N", "N", "N", "N", "N", "N", "N", "N", "N", "N", "Ta", "Ta", "Ta", "Ta", "Ta", "Ta", "Ta", "Ta", "Ta", "Ta", "Ta", "Ta", "Ta", "Ta", "Ta", "N", "N", "N", "N", "N", "N", "N", "N", "N", "N", "N", "N", "N", "N", "N", "Ta", "Ta", "Ta", "Ta", "Ta", "Ta", "Ta", "Ta", "Ta", "Ta", "Ta", "Ta", "Ta", "Ta", "Ta", "N", "N", "N", "N", "N", "N", "N", "N", "N", "N", "N", "N", "N", "N", "N", "Ta", "Ta", "Ta", "Ta", "Ta", "Ta", "Ta", "Ta", "Ta", "Ta", "Ta", "Ta", "Ta", "Ta", "Ta", "N", "N", "N", "N", "N", "N", "N", "N", "N", "N", "N", "N", "N", "N", "N", "Ag", "Ag", "Ag", "Ag", "Ag", "Ag", "Ag", "Ag", "Ag", "Ag", "Ag", "Ag", "Ag", "Ag", "Ag", "Ag", "Ag", "Ag", "Ag", "Ag", "Ag", "Ag", "Ag", "Ag", "Ag", "Ag", "Ag", "Ag", "Ag", "Ag", "Ag", "Ag", "Ag", "Ag", "Ag", "Ag", "Ag", "Ag", "Ag", "Ag", "Ag", "Ag", "Ag", "Ag", "Ag", "Ag", "Ag", "Ag", "Ag", "Ag", "Ag", "Ag", "Ag", "Ag", "Ag", "Ag", "Ag", "Ag", "Ag", "Ag", "Ag", "Ag", "Ag", "Ag", "Ag", "Ag", "Ag", "Ag", "Ag", "Ag", "Ag", "Ag"], "positions_angstrom": [[-2.825, -10.165, 6.363], [-2.825, -7.261, 6.363], [-2.825, -4.356, 6.363], [-2.825, -1.452, 6.363], [-2.825, -13.069, 6.363], [-0.002, -11.617, 6.491], [-0.002, -8.712, 6.491], [-0.002, -5.808, 6.491], [-0.002, -2.904, 6.491], [-0.002, -14.521, 6.491], [-6.167, -10.166, 6.363], [-6.167, -7.261, 6.363], [-6.167, -4.357, 6.363], [-6.167, -1.453, 6.363], [-6.167, -13.07, 6.363], [-4.496, -11.617, 6.464], [-4.496, -8.713, 6.464], [-4.496, -5.809, 6.464], [-4.496, -2.904, 6.464], [-4.496, -0.0, 6.464], [-7.264, -11.617, 5.5], [-7.264, -8.713, 5.5], [-7.264, -5.809, 5.5], [-7.264, -2.905, 5.5], [-7.264, -0.0, 5.5], [-1.728, -11.617, 5.5], [-1.728, -8.713, 5.5], [-1.728, -5.808, 5.5], [-1.728, -2.904, 5.5], [-1.728, -14.521, 5.5], [-7.449, -10.165, 8.846], [-7.449, -7.261, 8.846], [-7.449, -4.357, 8.846], [-7.449, -1.452, 8.846], [-7.449, -13.07, 8.846], [-4.494, -11.617, 8.682], [-4.494, -8.713, 8.682], [-4.494, -5.809, 8.682], [-4.494, -2.904, 8.682], [-4.494, -0.0, 8.682], [-1.54, -10.165, 8.845], [-1.54, -7.261, 8.845], [-1.54, -4.357, 8.845], [-1.54, -1.453, 8.845], [-1.54, -13.07, 8.845], [-0.0, -11.617, 9.249], [-0.0, -8.713, 9.249], [-0.0, -5.809, 9.249], [-0.0, -2.905, 9.249], [-0.0, -0.0, 9.249], [-2.729, -11.617, 9.819], [-2.729, -8.713, 9.819], [-2.729, -5.808, 9.819], [-2.729, -2.904, 9.819], [-2.729, 0.0, 9.819], [-6.259, -11.617, 9.819], [-6.259, -8.713, 9.819], [-6.259, -5.808, 9.819], [-6.259, -2.904, 9.819], [-6.259, 0.0, 9.819], [-3.005, -10.164, 11.401], [-3.003, -7.259, 11.405], [-3.004, -4.356, 11.404], [-3.004, -1.452, 11.401], [-3.005, -13.068, 11.398], [-0.006, -11.616, 11.328], [-0.003, -8.712, 11.328], [-0.003, -5.807, 11.331], [-0.004, -2.905, 11.33], [-0.004, 0.0, 11.325], [-5.991, -10.165, 11.401], [-5.99, -7.259, 11.406], [-5.989, -4.356, 11.404], [-5.99, -1.452, 11.402], [-5.991, -13.068, 11.399], [-4.5, -11.615, 12.218], [-4.497, -8.713, 12.22], [-4.497, -5.804, 12.226], [-4.498, -2.907, 12.222], [-4.498, 0.002, 12.214], [-7.257, -11.615, 12.342], [-7.256, -8.712, 12.347], [-7.254, -5.805, 12.351], [-7.255, -2.906, 12.347], [-7.256, 0.002, 12.341], [-1.745, -11.615, 12.345], [-1.739, -8.713, 12.347], [-1.74, -5.804, 12.352], [-1.742, -2.906, 12.349], [-1.741, 0.002, 12.341], [-7.463, -10.167, 13.927], [-7.462, -7.258, 13.931], [-7.461, -4.353, 13.936], [-7.464, -1.45, 13.923], [-7.465, -13.067, 13.922], [-4.501, -10.165, 13.974], [-4.499, -7.26, 13.975], [-4.498, -4.352, 13.984], [-4.501, -1.447, 13.968], [-4.502, -13.069, 13.968], [-1.539, -10.167, 13.93], [-1.536, -7.258, 13.931], [-1.536, -4.353, 13.937], [-1.538, -1.45, 13.924], [-1.54, -13.067, 13.924], [-0.019, -11.62, 14.49], [-0.001, -8.72, 14.501], [-0.005, -5.805, 14.505], [-0.01, -2.895, 14.499], [-0.002, 0.007, 14.491], [-3.021, -11.621, 14.622], [-3.006, -8.718, 14.613], [-3.009, -5.807, 14.633], [-3.013, -2.891, 14.63], [-3.007, 0.006, 14.604], [-6.008, -11.621, 14.623], [-5.985, -8.718, 14.613], [-5.991, -5.807, 14.633], [-5.996, -2.891, 14.63], [-5.986, 0.006, 14.602], [-11.792, -14.207, 16.845], [-10.237, -26.24, 16.811], [-11.797, -19.024, 16.841], [-10.272, -16.63, 16.913], [-8.802, -14.204, 16.797], [-7.244, -26.24, 16.81], [-11.796, -23.759, 16.844], [-10.285, -21.391, 16.967], [-8.819, -19.021, 16.83], [-7.29, -16.632, 16.908], [-14.791, -14.21, 16.848], [-13.235, -26.237, 16.828], [-8.809, -23.766, 16.803], [-7.308, -21.39, 16.964], [-14.818, -19.025, 16.85], [-13.273, -16.643, 16.931], [-14.801, -23.756, 16.848], [-13.287, -21.382, 16.988], [-13.299, -14.836, 19.174], [-11.78, -26.953, 19.148], [-13.306, -19.65, 19.204], [-11.788, -17.258, 19.217], [-10.298, -14.831, 19.165], [-8.785, -26.953, 19.131], [-13.305, -24.53, 19.147], [-11.797, -22.113, 19.242], [-10.31, -19.659, 19.202], [-8.798, -17.259, 19.212], [-7.315, -14.832, 19.164], [-14.78, -26.952, 19.146], [-10.307, -24.532, 19.138], [-8.804, -22.118, 19.233], [-7.32, -19.659, 19.202], [-14.798, -17.257, 19.215], [-7.317, -24.532, 19.138], [-14.8, -22.11, 19.24], [-14.806, -15.531, 21.534], [-13.308, -13.111, 21.534], [-14.806, -20.372, 21.534], [-13.308, -17.952, 21.534], [-11.81, -15.531, 21.534], [-10.312, -13.111, 21.534], [-14.806, -25.212, 21.534], [-13.308, -22.792, 21.534], [-11.81, -20.372, 21.534], [-10.312, -17.952, 21.534], [-8.814, -15.531, 21.534], [-7.316, -13.111, 21.534], [-11.81, -25.212, 21.534], [-10.312, -22.792, 21.534], [-8.814, -20.372, 21.534], [-7.316, -17.952, 21.534], [-8.814, -25.212, 21.534], [-7.316, -22.792, 21.534], [-11.81, -13.918, 23.887], [-10.312, -26.019, 23.887], [-11.81, -18.758, 23.887], [-10.312, -16.338, 23.887], [-8.814, -13.918, 23.887], [-7.316, -26.019, 23.887], [-11.81, -23.599, 23.887], [-10.312, -21.178, 23.887], [-8.814, -18.758, 23.887], [-7.316, -16.338, 23.887], [-14.806, -13.918, 23.887], [-13.308, -26.019, 23.887], [-8.814, -23.599, 23.887], [-7.316, -21.178, 23.887], [-14.806, -18.758, 23.887], [-13.308, -16.338, 23.887], [-14.806, -23.599, 23.887], [-13.308, -21.178, 23.887]]}, "run_times": ["search of a film's placings with PET-MAD (192 atoms): 60 s on 16 vCPUs (AMD EPYC).", "r²SCAN+rVV10 relaxation of a slab, 5 runs (72 to 192 atoms): 76 to 717 s each on 16 vCPUs (AMD EPYC, Intel Xeon)."]}